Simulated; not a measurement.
{"formula": "Sc3AgAl3Si2", "space_group": "P-62m", "property": "electric field gradients and quadrupole couplings", "method": {"name": "r²SCAN", "program": "dft", "known_error": "In our tests on 74 crystals, 83 quadrupole couplings of various elements lay typically 10% from the measured ones, and within 25% four times in five, though small ones can be far off."}, "notes": ["The gradients are for atoms at rest. Vzz is the tensor's principal value of largest size. A coupling is the size of eQVzz/h, for the isotope's tabulated quadrupole moment Q (Stone, IAEA, INDC(NDS)-0833, 2021)."], "caution": "Some of these results are doubtful; see the notes after them.", "values": {"sites": {"Sc": {"Vzz_1e21_V_per_m2": 0.95, "asymmetry": 0.23, "isotope": "45Sc", "quadrupole_coupling_size_MHz": 5.07, "highest_NQR_line_MHz": 1.08}, "Ag": {"Vzz_1e21_V_per_m2": -3.14, "asymmetry": 0.0}, "Al": {"Vzz_1e21_V_per_m2": -0.56, "asymmetry": 0.18, "Vzz_axis": "along c", "isotope": "27Al", "quadrupole_coupling_size_MHz": 1.98, "highest_NQR_line_MHz": 0.589}, "Si": {"Vzz_1e21_V_per_m2": -2.41, "asymmetry": 0.0}}}, "structure": {"cell": {"a": 6.679, "c": 4.073}, "sites": [["Sc", "3f", 0.4212, 0, 0], ["Ag", "1a", 0, 0, 0], ["Al", "3g", 0.7506, 0, 0.5], ["Si", "2d", "1/3", "2/3", 0.5]], "relaxed_in": "r²SCAN", "starting_structure": "a guess, made by putting other elements into another crystal's structure, and relaxing or resizing it with learned potentials"}, "ground_state": {"method": "r²SCAN", "program": "dft", "energy_above_hull_meV_per_atom": 13, "magnetic_order": "none"}, "notes_on_the_results": {"notes": ["By Löwdin's projections, Al's p orbital along the axis of Vzz holds 0.97 electrons, and the two across it 0.78 each on average. These counts move charge from anions to cations, so they compare only between sites with like neighbours, and to about 0.03 electron. In our tests an imbalance of under 0.2 electron followed the gradient poorly.", "At Sc, Ag and Si, a coarser mesh of k-points may change the gradient by up to a quarter, or by 0.04 × 10²¹ V/m² where it is small."]}, "run_times": {"this_property": ["r²SCAN single point with electric field gradients (9 atoms, 2,880 k-points): 15 s on 16 vCPUs (AMD EPYC).", "r²SCAN single point with electric field gradients (9 atoms, 1,600 k-points): 24 s on 4 vCPUs (AMD EPYC).", "r²SCAN single point (9 atoms, 768 k-points): 18 s on 4 vCPUs (AMD EPYC).", "Together these used 6.8 vCPU-minutes."]}}